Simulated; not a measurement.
{"material": "amorphous SiO₂/largely crystalline HfO₂ with an oxide layer of 75% Lu and 25% Pm", "family": "dipole layers between amorphous silica and largely crystalline hafnia", "design": {"dopant": "Pm", "codopant": "Lu", "share": 75}, "added_cations_1e14_per_cm2": {"Lu": 5.44, "Pm": 1.81}, "method": "Learned potentials made this structure. NEP89 quenched the two films, and PET-MAD relaxed them, and then, with every mass set to 25 u, melted the middle of the stack at 5000 K, held it at 3200 K for 4.5 ps, cooled it to 1400 K in 9 ps and then to 100 K, and relaxed it. r²SCAN in our DFT code at 500 eV (PAW, Γ point, dipole correction) then relaxed it for up to 12 steps, towards 0.12 eV/Å. Atoms tagged 0 stayed where the potentials put them, and those tagged 2 moved as one body. The undoped stacks' and crystalline oxides' values were calculated beforehand in our DFT code, with the same PAW files. A threshold shift is the vacuum step of a blank, which is the same stack with a layer of HfO₂, less this stack's. The learned potential is poor for open 4f shells, so it melted La in place of Pm, and only the DFT relaxation tells the two apart. There Pm is trivalent, with its 4f electrons held in the core, so their levels are left out of the gap.", "check_against_measurements": "This method missed its check: for six elements, differences between mean shifts were 0.32 V off, where 0.25 was allowed and predicting no change gives 0.44. That supports a large change's direction, and not its size. The other quantities are unchecked. No measured shift was compared for Lu. No measured shift was compared for Pm.", "limits": "There is no silicon channel, gate metal or fixed charge, and the layer was put at the interface by hand. The potentials have no explicit long-range electrostatics. PET-MAD's energies favour large dipoles more than r²SCAN's do, so it probably exaggerates differences between layers. The slab's free faces can set its gap. The melt's height is fixed by an assumed volume for each oxide, which the added thickness mostly repeats.", "note": "This is one small glass. Its step scatters from glass to glass by 0.6 to 1.2 V, depending on the layer, so only the mean of many is a prediction. A state's shares are as our DFT code divides it among the atoms, and another division would give other shares.", "caution": "Some of these results are doubtful; see the notes after them.", "zero_of_the_shifts": "The blank only adds HfO₂ to HfO₂, which should shift nothing, yet its vacuum step lies 0.26 ± 0.05 V from that of the stack with no layer, for an unknown cause. So the zero of these shifts is unsure by about that much, and those from the blank were mostly more negative than the measured ones.", "threshold_shift_of_all_cells_V": {"mean": -0.288, "standard_error": 0.068, "cells": 128, "mean_from_the_stack_with_no_layer": -0.024}, "r2SCAN": {"vacuum_step_hafnia_less_silica_eV": -0.663, "slab_gap_eV": 4.1, "highest_filled_state_shares": {"O": 0.93, "Si": 0.01, "Hf": 0.01, "Lu": 0.03, "Pm": 0.01}, "lowest_empty_state_shares": {"O": 0.43, "Si": 0.01, "Hf": 0.55, "Lu": 0.01, "Pm": 0.0}, "threshold_shift_V": -0.221, "largest_force_left_eV_per_angstrom": 0.104, "dopants": {"Lu": {"effective_coordination_number": 5.21, "oxygen_bond_angstrom": 2.193, "share_of_its_oxygens_on_Si": 0.27, "share_of_its_oxygens_on_Hf": 0.73}, "Pm": {"effective_coordination_number": 4.35, "oxygen_bond_angstrom": 2.353, "share_of_its_oxygens_on_Si": 0.44, "share_of_its_oxygens_on_Hf": 0.67}}, "Si_O_Si_bridges": 42, "oxygens_on_one_Si": 12, "O_O_bonds": 0}, "structure_from_the_learned_potentials": {"cell_angstrom": [10.5, 10.5, 29.0], "elements": "O Si O O O O Si O O O Si O O Si O O Si Si Si O O Si O O O Si Si O Si O O O Si O O Si Si O O Si O Si O Si O O O O Si Si O O Si O O Si O O Si O O O O O O O Si O O O Si O O O Hf O O O O O Hf O O Hf O O Hf O O O Hf O O O Hf O O O Hf O Hf O O O O O O O O O O O Hf O O Hf Hf Hf O O Hf O O Hf Hf Hf Hf Hf Hf Hf O O O Hf Hf Hf O O O O O O Hf O Lu O Lu O O O O Lu Pm O O Lu O O O O O Pm Lu Lu", "tags": "01001000101100110111010010110011010010011000100000010010000101110110111111221222111211221221211221211122211212222211212222212122211111112111121211111111111111111111", "positions_angstrom": [[7.891, 5.193, 6.36], [9.171, 2.096, 10.814], [6.822, 0.282, 8.089], [1.609, 0.13, 8.04], [2.458, 0.94, 9.95], [0.536, 1.276, 5.918], [8.693, 3.921, 7.024], [8.406, 7.182, 8.061], [5.652, 8.707, 14.181], [0.491, 7.145, 7.953], [8.707, 4.935, 10.055], [7.98, 1.669, 9.801], [2.058, 3.404, 5.41], [9.74, 7.282, 9.0], [9.865, 6.038, 10.014], [6.972, 8.644, 9.831], [4.563, 2.6, 8.298], [7.952, 6.804, 16.511], [5.033, 4.671, 13.597], [7.406, 5.854, 10.404], [5.439, 8.671, 7.793], [0.524, 8.552, 11.438], [3.94, 5.146, 5.271], [1.858, 6.798, 5.68], [3.013, 5.535, 10.076], [4.308, 0.776, 5.97], [6.438, 7.165, 10.374], [0.791, 7.06, 11.974], [6.03, 9.64, 8.943], [7.02, 7.79, 5.887], [3.81, 0.606, 13.233], [1.926, 9.531, 11.292], [7.302, 1.797, 8.356], [10.167, 8.545, 9.987], [4.41, 7.724, 5.525], [0.564, 7.515, 6.357], [6.374, 7.528, 13.363], [9.622, 7.086, 5.729], [4.414, 2.258, 5.221], [3.545, 4.197, 10.892], [9.228, 1.324, 12.184], [1.221, 1.483, 8.842], [6.127, 2.892, 8.396], [3.434, 6.524, 6.007], [4.724, 4.618, 11.954], [3.928, 3.719, 7.344], [5.436, 10.142, 5.612], [4.317, 1.161, 7.561], [8.194, 6.815, 6.481], [3.628, 3.622, 5.755], [8.135, 2.38, 7.072], [9.974, 4.913, 13.411], [0.884, 2.815, 6.339], [3.536, 6.479, 7.617], [0.01, 1.785, 9.838], [1.424, 10.497, 6.418], [8.848, 4.271, 8.585], [2.868, 0.084, 5.682], [5.616, 8.594, 6.176], [8.968, 3.709, 11.06], [0.703, 9.109, 6.1], [2.944, 8.257, 9.419], [2.369, 3.516, 11.787], [4.678, 10.08, 9.864], [10.112, 3.799, 6.251], [4.028, 3.047, 9.787], [3.611, 6.761, 9.187], [1.507, 2.741, 7.855], [5.181, 6.727, 9.511], [5.918, 7.531, 11.834], [3.032, 9.79, 10.019], [0.556, 3.996, 15.969], [8.732, 6.735, 17.956], [6.128, 0.42, 15.593], [10.165, 0.722, 22.25], [8.417, 10.105, 21.963], [10.317, 1.108, 20.14], [6.665, 9.783, 23.774], [8.416, 7.382, 21.771], [8.413, 2.132, 21.763], [10.321, 10.398, 18.581], [7.169, 8.197, 16.362], [3.099, 0.44, 16.309], [4.914, 8.636, 23.352], [10.221, 6.301, 20.105], [0.963, 4.045, 18.699], [1.414, 8.638, 23.355], [1.413, 4.859, 21.965], [8.524, 4.1, 17.579], [4.914, 10.106, 21.96], [8.414, 3.383, 23.349], [3.227, 8.788, 19.748], [8.415, 4.857, 21.963], [10.074, 8.802, 19.773], [8.44, 7.578, 19.761], [3.166, 2.091, 23.719], [3.169, 7.342, 23.728], [3.638, 4.647, 14.418], [6.664, 5.971, 22.254], [3.029, 0.994, 20.02], [4.415, 10.283, 14.871], [9.315, 1.731, 15.154], [4.912, 4.858, 21.964], [6.661, 7.343, 23.722], [6.663, 2.091, 23.717], [1.45, 9.126, 18.023], [3.15, 3.522, 19.918], [4.91, 7.383, 21.768], [6.778, 8.717, 19.462], [4.912, 2.132, 21.763], [10.161, 2.09, 23.722], [1.414, 10.107, 21.962], [3.164, 0.722, 22.248], [1.411, 7.385, 21.773], [3.028, 6.286, 20.08], [6.722, 4.677, 18.453], [8.416, 8.635, 23.354], [4.928, 7.721, 19.516], [3.163, 9.784, 23.775], [1.411, 2.134, 21.765], [4.913, 3.383, 23.349], [10.166, 9.782, 23.778], [10.162, 7.34, 23.731], [9.981, 6.852, 13.541], [10.164, 5.973, 22.257], [1.442, 2.392, 19.722], [1.412, 3.385, 23.351], [6.666, 0.72, 22.247], [3.163, 5.973, 22.256], [1.392, 7.578, 19.614], [8.698, 0.009, 17.637], [1.277, 1.293, 17.995], [6.683, 3.218, 19.772], [10.295, 5.049, 17.461], [1.507, 8.257, 16.051], [4.868, 2.49, 19.618], [6.663, 4.531, 23.777], [6.747, 6.13, 19.977], [6.755, 5.692, 16.493], [4.729, 6.395, 18.038], [1.394, 6.581, 17.704], [10.164, 4.53, 23.779], [3.314, 10.339, 18.274], [3.162, 4.531, 23.779], [3.08, 4.991, 18.408], [3.348, 8.415, 15.44], [2.222, 1.396, 12.256], [4.914, 3.81, 18.037], [0.369, 9.802, 15.497], [10.154, 9.128, 12.687], [6.256, 3.704, 13.98], [0.866, 1.483, 15.797], [8.748, 10.412, 14.065], [9.163, 6.271, 15.591], [5.138, 0.85, 18.544], [6.646, 10.146, 17.495], [1.056, 6.837, 14.765], [4.755, 8.931, 17.68], [7.988, 7.558, 13.493], [1.442, 2.226, 13.971], [5.64, 6.211, 14.025], [8.346, 3.791, 14.852], [5.109, 7.273, 16.072], [1.563, 4.344, 13.976]]}, "structure_after_r2SCAN": {"cell_angstrom": [10.5, 10.5, 29.0], "elements": "O Si O O O O Si O O O Si O O Si O O Si Si Si O O Si O O O Si Si O Si O O O Si O O Si Si O O Si O Si O Si O O O O Si Si O O Si O O Si O O Si O O O O O O O Si O O O Si O O O Hf O O O O O Hf O O Hf O O Hf O O O Hf O O O Hf O O O Hf O Hf O O O O O O O O O O O Hf O O Hf Hf Hf O O Hf O O Hf Hf Hf Hf Hf Hf Hf O O O Hf Hf Hf O O O O O O Hf O Lu O Lu O O O O Lu Pm O O Lu O O O O O Pm Lu Lu", "tags": "01001000101100110111010010110011010010011000100000010010000101110110111111221222111211221221211221211122211212222211212222212122211111112111121211111111111111111111", "positions_angstrom": [[7.891, 5.193, 6.36], [9.17, 2.074, 10.817], [6.822, 0.282, 8.089], [1.609, 0.13, 8.04], [2.532, 1.002, 9.87], [0.536, 1.276, 5.918], [8.693, 3.921, 7.024], [8.406, 7.182, 8.061], [5.892, 8.812, 13.985], [0.491, 7.145, 7.953], [8.73, 4.925, 10.061], [8.002, 1.667, 9.778], [2.058, 3.404, 5.41], [9.74, 7.282, 9.0], [9.876, 6.042, 10.019], [7.001, 8.647, 9.801], [4.563, 2.6, 8.298], [8.214, 6.977, 16.306], [5.2, 4.729, 13.533], [7.426, 5.843, 10.392], [5.439, 8.671, 7.793], [0.551, 8.63, 11.368], [3.94, 5.146, 5.271], [1.858, 6.798, 5.68], [3.096, 5.605, 10.089], [4.308, 0.776, 5.97], [6.464, 7.151, 10.298], [0.93, 7.144, 11.832], [6.03, 9.64, 8.943], [7.02, 7.79, 5.887], [4.072, 0.705, 13.0], [1.932, 9.629, 11.212], [7.302, 1.797, 8.356], [10.151, 8.584, 9.94], [4.41, 7.724, 5.525], [0.564, 7.515, 6.357], [6.456, 7.547, 13.175], [9.622, 7.086, 5.729], [4.414, 2.258, 5.221], [3.664, 4.273, 10.862], [9.158, 1.287, 12.174], [1.221, 1.483, 8.842], [6.127, 2.892, 8.396], [3.434, 6.524, 6.007], [4.875, 4.653, 11.89], [3.928, 3.719, 7.344], [5.436, 10.142, 5.612], [4.317, 1.161, 7.561], [8.194, 6.815, 6.481], [3.628, 3.622, 5.755], [8.135, 2.38, 7.072], [10.127, 4.966, 13.23], [0.884, 2.815, 6.339], [3.536, 6.479, 7.617], [0.038, 1.754, 9.877], [1.424, 10.497, 6.418], [8.848, 4.271, 8.585], [2.868, 0.084, 5.682], [5.616, 8.594, 6.176], [8.989, 3.688, 11.05], [0.703, 9.109, 6.1], [3.013, 8.297, 9.392], [2.469, 3.628, 11.738], [4.712, 10.118, 9.862], [10.112, 3.799, 6.251], [4.069, 3.081, 9.784], [3.676, 6.8, 9.166], [1.507, 2.741, 7.855], [5.266, 6.692, 9.37], [5.824, 7.523, 11.707], [3.069, 9.835, 9.973], [0.752, 4.098, 15.773], [9.102, 6.969, 17.687], [6.521, 0.503, 15.289], [10.467, 0.918, 21.995], [8.719, 10.302, 21.708], [10.616, 1.278, 19.884], [6.967, 9.98, 23.52], [8.718, 7.578, 21.516], [8.715, 2.329, 21.508], [10.623, 10.554, 18.341], [7.512, 8.402, 16.089], [3.453, 0.625, 16.068], [5.216, 8.833, 23.097], [10.513, 6.475, 19.841], [1.228, 4.196, 18.456], [1.716, 8.834, 23.1], [1.715, 5.056, 21.71], [8.787, 4.279, 17.35], [5.216, 10.303, 21.705], [8.716, 3.58, 23.094], [3.519, 8.988, 19.506], [8.717, 5.054, 21.708], [10.372, 8.985, 19.552], [8.739, 7.77, 19.508], [3.468, 2.287, 23.464], [3.471, 7.538, 23.473], [3.8, 4.623, 14.329], [6.966, 6.167, 21.999], [3.345, 1.185, 19.772], [4.71, 10.428, 14.641], [9.449, 1.926, 15.012], [5.214, 5.055, 21.709], [6.963, 7.539, 23.468], [6.965, 2.288, 23.462], [1.745, 9.275, 17.786], [3.434, 3.701, 19.672], [5.212, 7.58, 21.513], [7.072, 8.895, 19.188], [5.214, 2.329, 21.508], [10.463, 2.286, 23.467], [1.716, 10.304, 21.707], [3.466, 0.918, 21.993], [1.713, 7.582, 21.518], [3.312, 6.473, 19.849], [7.028, 4.813, 18.269], [8.718, 8.832, 23.099], [5.193, 7.916, 19.289], [3.465, 9.98, 23.52], [1.713, 2.331, 21.51], [5.215, 3.58, 23.094], [10.468, 9.979, 23.524], [10.464, 7.537, 23.476], [10.085, 6.911, 13.366], [10.466, 6.17, 22.002], [1.739, 2.555, 19.477], [1.714, 3.582, 23.096], [6.968, 0.916, 21.992], [3.465, 6.17, 22.001], [1.684, 7.756, 19.368], [8.998, 0.199, 17.398], [1.614, 1.426, 17.766], [6.967, 3.352, 19.568], [10.572, 5.227, 17.246], [1.724, 8.418, 15.814], [5.141, 2.659, 19.37], [6.965, 4.728, 23.522], [7.071, 6.309, 19.724], [6.98, 5.926, 16.388], [4.932, 6.608, 17.83], [1.671, 6.735, 17.458], [10.466, 4.727, 23.524], [3.6, 10.533, 18.01], [3.464, 4.728, 23.524], [3.349, 5.163, 18.168], [3.56, 8.59, 15.201], [2.413, 1.486, 12.143], [5.22, 4.001, 17.813], [0.545, 9.981, 15.356], [10.165, 9.13, 12.632], [6.492, 3.857, 13.898], [0.967, 1.705, 15.631], [8.833, 10.546, 14.091], [9.33, 6.319, 15.348], [5.442, 1.03, 18.286], [6.948, 10.314, 17.279], [1.189, 6.978, 14.598], [5.052, 9.125, 17.416], [8.057, 7.417, 13.183], [1.61, 2.319, 13.812], [5.682, 6.309, 13.939], [8.58, 3.969, 14.722], [5.352, 7.485, 15.907], [1.73, 4.453, 13.781]]}, "notes_on_the_results": {"known_limit": "Where our DFT code holds a lanthanide's 4f shell in the core, it uses pslibrary's PAW files with an added f projector. That projector was set by agreement with VASP, so a repeat in VASP isn't wholly independent. "}, "run_times": ["melt and quench of 2 cells with the learned potential PET-MAD, 64 runs (164 atoms): 2,552 to 5,030 s each on 4 vCPUs (AMD EPYC, Intel Xeon).", "r²SCAN relaxation in our DFT code, 128 runs (164 atoms): 147 to 1,136 s each on 16 vCPUs (AMD EPYC, Intel Xeon).", "HSE06 single point in our DFT code, 4 runs (164 atoms): 464 to 1,301 s each on 16 vCPUs (AMD EPYC, Intel Xeon)."]}